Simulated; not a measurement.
{"material": "amorphous Si₀.₇B₀.₃O₁.₈₅ on GaN", "family": "amorphous insulators on GaN and silicon carbide", "design": {"channel": "GaN", "host": "Si", "guest": "B", "share": 0.3, "nitrogen": 0}, "what": "one cell of amorphous Si₀.₇B₀.₃O₁.₈₅", "formula": "B12O74Si28", "method": "Quenched from the melt with the learned potential PET-MAD, which also gave the vibrations, and relaxed with its cell in r²SCAN (our DFT code). The gap with vibrations is from one snapshot, so its difference from the gap at rest is noisy. A gap is at Γ. It passes over one filled level for every 20 anions, and up to as many empty ones that are spread over fewer than ten atoms. The optical permittivity is from r²SCAN in VASP.", "check_against_measurements": {"summary": "Barriers for holes were compared with 18 photoemission values from three groups, mostly of simple oxides on GaN. A change of insulator within one group's values was 0.63 eV off, against 1.03 eV for predicting no change, but among the metal oxides alone it was hardly better than predicting no change. Barriers for electrons failed the same check (1.6 eV off, no better than no change), and oxynitrides, the interface's own dipole and the other properties are unchecked.", "properties": {"barrier for holes": {"bar": "missed, with an error in a change of 0.63 eV, where 0.5 was allowed and predicting no change gives 1.03", "least_change_taken_as_resolved": "0.65 eV"}}, "failed": {"barrier for electrons": "an error in a change of 1.63 eV, against a bar of 0.50 and 1.60 for predicting no change"}}, "known_limit": "Against 12 measured cases on GaN and SiC, ten of this method's conduction edges were within about 0.8 eV, as often high as low. MgO's was about 3 eV too low, and that of an oxide of Al and Ti 1.5 eV too high. So a change in the barrier for electrons between insulators was no better than predicting none.", "caveats": ["By our own rule, a cell is partly crystallised if its cations' strongest Bragg peak is over half a perfect crystal's. Glassy ones have 0.15 to 0.4 of it, and some lie between.", "The hybrid's gaps of these glasses can miss those of real films by about 2 eV either way. Silica's is 9.9 eV against a measured 8.9 (Afanas'ev and Stesmans, 2000), and MgO's barriers on GaN are 2.3 eV for holes and 0.1 for electrons, against a measured 1.2 and 2.8 (Supardan and colleagues, 2019)."], "quench_ps": 13.8, "partly_crystallised": false, "density_g_cm3": 2.096, "optical_permittivity_zz": 2.114, "gap_ev": {"r2scan": 6.385, "hse06": 7.52, "dielectric_dependent_pbe0": 10.614, "dielectric_dependent_pbe0_with_vibrations": 10.262}, "cations": {"B": {"anions_around": 3.0, "median_bond_angstrom": 1.367}, "Si": {"anions_around": 4.0, "median_bond_angstrom": 1.618}}, "largest_force_left_ev_angstrom": 0.037, "structure_from_learned_potential": {"lattice_angstrom": [[11.687, 0.0, 0.0], [0.0, 11.687, 0.0], [0.0, 0.0, 11.687]], "sites_fractional": [["O", 0.8879, 0.7294, 0.609], ["O", 0.3994, 0.0464, 0.2727], ["O", 0.7866, 0.4354, 0.4417], ["Si", 0.6854, 0.9871, 0.2915], ["B", 0.0858, 0.8252, 0.905], ["O", 0.972, 0.9847, 0.343], ["O", 0.4814, 0.5521, 0.8822], ["Si", 0.105, 0.8851, 0.1281], ["Si", 0.2855, 0.7548, 0.2614], ["O", 0.0821, 0.3865, 0.3708], ["B", 0.1726, 0.5424, 0.5935], ["O", 0.164, 0.8117, 0.2279], ["O", 0.4668, 0.2148, 0.0642], ["B", 0.4065, 0.6357, 0.1169], ["Si", 0.5382, 0.0693, 0.7338], ["B", 0.6257, 0.2977, 0.686], ["Si", 0.8508, 0.8725, 0.889], ["O", 0.2664, 0.7329, 0.3983], ["Si", 0.4773, 0.432, 0.8114], ["O", 0.7112, 0.3013, 0.6059], ["O", 0.6, 0.3894, 0.7575], ["O", 0.231, 0.0897, 0.6823], ["Si", 0.2069, 0.1187, 0.5505], ["Si", 0.3612, 0.284, 0.0055], ["O", 0.9179, 0.4997, 0.2668], ["O", 0.0375, 0.1394, 0.998], ["O", 0.1128, 0.459, 0.6481], ["B", 0.4945, 0.6987, 0.4713], ["O", 0.1359, 0.6532, 0.5811], ["Si", 0.8137, 0.3186, 0.5133], ["O", 0.989, 0.8882, 0.8835], ["O", 0.1922, 0.2556, 0.5222], ["O", 0.5178, 0.6469, 0.3689], ["O", 0.2991, 0.3888, 0.0764], ["O", 0.6384, 0.0239, 0.8181], ["Si", 0.3508, 0.1372, 0.3589], ["Si", 0.1682, 0.0897, 0.9963], ["O", 0.1494, 0.7734, 0.8212], ["O", 0.3731, 0.6669, 0.0094], ["O", 0.2015, 0.0125, 0.8859], ["O", 0.9001, 0.5547, 0.9574], ["O", 0.6994, 0.8378, 0.5741], ["O", 0.9097, 0.1864, 0.1892], ["Si", 0.7905, 0.461, 0.3048], ["O", 0.1308, 0.5098, 0.186], ["O", 0.517, 0.6092, 0.1434], ["O", 0.7078, 0.1188, 0.2555], ["O", 0.092, 0.0531, 0.5143], ["O", 0.8314, 0.7467, 0.948], ["O", 0.3184, 0.0749, 0.4788], ["Si", 0.5608, 0.5635, 0.2674], ["Si", 0.5925, 0.9087, 0.525], ["O", 0.3239, 0.6362, 0.2013], ["O", 0.2316, 0.1984, 0.3157], ["Si", 0.4365, 0.3706, 0.3773], ["O", 0.9003, 0.9452, 0.5568], ["O", 0.9606, 0.3988, 0.7999], ["O", 0.9705, 0.9029, 0.1582], ["O", 0.5627, 0.2001, 0.6983], ["B", 0.2649, 0.7768, 0.798], ["Si", 0.4536, 0.9539, 0.1888], ["O", 0.1027, 0.45, 0.9703], ["B", 0.8558, 0.6444, 0.896], ["O", 0.4636, 0.6364, 0.5658], ["O", 0.8305, 0.2203, 0.4141], ["O", 0.6989, 0.5576, 0.2691], ["O", 0.0731, 0.6195, 0.3724], ["O", 0.5023, 0.8151, 0.4786], ["O", 0.8355, 0.6345, 0.7817], ["O", 0.4492, 0.0099, 0.0613], ["O", 0.0745, 0.8312, 0.4675], ["O", 0.1736, 0.005, 0.1071], ["Si", 0.9793, 0.4263, 0.6661], ["Si", 0.1962, 0.3113, 0.393], ["Si", 0.8258, 0.8514, 0.6258], ["Si", 0.2896, 0.01, 0.7785], ["O", 0.3377, 0.6852, 0.8131], ["O", 0.9325, 0.3231, 0.5863], ["B", 0.9137, 0.9338, 0.2556], ["Si", 0.4046, 0.511, 0.5781], ["O", 0.4751, 0.4204, 0.5006], ["B", 0.6788, 0.029, 0.9274], ["O", 0.776, 0.9693, 0.9576], ["B", 0.3984, 0.6344, 0.9003], ["O", 0.5356, 0.989, 0.6218], ["O", 0.3085, 0.875, 0.7499], ["O", 0.9156, 0.3318, 0.0097], ["B", 0.8771, 0.6335, 0.6727], ["Si", 0.8032, 0.2159, 0.2758], ["O", 0.4164, 0.0626, 0.8011], ["Si", 0.0519, 0.5045, 0.2999], ["O", 0.3841, 0.8385, 0.2115], ["O", 0.3967, 0.4603, 0.7045], ["O", 0.758, 0.3419, 0.2404], ["O", 0.1188, 0.807, 0.015], ["O", 0.6234, 0.0987, 0.0045], ["O", 0.3014, 0.3969, 0.3613], ["O", 0.6404, 0.988, 0.4223], ["Si", 0.9683, 0.4356, 0.9326], ["O", 0.9061, 0.5341, 0.6225], ["O", 0.4506, 0.2332, 0.3756], ["O", 0.0975, 0.2991, 0.1374], ["Si", 0.1385, 0.7112, 0.4541], ["Si", 0.1619, 0.4137, 0.0916], ["B", 0.5128, 0.1086, 0.0407], ["O", 0.7994, 0.913, 0.2655], ["O", 0.5866, 0.93, 0.2144], ["O", 0.4138, 0.3362, 0.8888], ["Si", 0.9853, 0.2365, 0.0843], ["O", 0.5112, 0.4344, 0.2815], ["O", 0.8108, 0.8823, 0.7581], ["O", 0.2725, 0.5164, 0.5407], ["O", 0.2589, 0.1929, 0.9882], ["Si", 0.0095, 0.9525, 0.472]]}, "structure_after_r2scan": {"lattice_angstrom": [[11.609, 0.315, 0.612], [0.315, 11.695, 0.444], [0.612, 0.444, 12.31]], "sites_fractional": [["O", 0.8729, 0.713, 0.6069], ["O", 0.4371, 0.0815, 0.2647], ["O", 0.8095, 0.4355, 0.4481], ["Si", 0.7006, 0.9908, 0.3157], ["B", 0.0855, 0.8191, 0.9288], ["O", 0.9894, 0.9997, 0.343], ["O", 0.5011, 0.5424, 0.8739], ["Si", 0.1276, 0.9073, 0.122], ["Si", 0.2999, 0.7727, 0.2613], ["O", 0.0774, 0.3938, 0.3507], ["B", 0.1584, 0.5271, 0.5807], ["O", 0.1894, 0.8477, 0.2228], ["O", 0.4278, 0.1801, 0.0543], ["B", 0.4483, 0.6642, 0.1143], ["Si", 0.5251, 0.07, 0.7279], ["B", 0.6275, 0.2908, 0.6785], ["Si", 0.8479, 0.8589, 0.883], ["O", 0.2549, 0.7091, 0.3782], ["Si", 0.4905, 0.4294, 0.8081], ["O", 0.7121, 0.2826, 0.5944], ["O", 0.6109, 0.3865, 0.7386], ["O", 0.2315, 0.0717, 0.6564], ["Si", 0.1993, 0.0972, 0.5326], ["Si", 0.3527, 0.2735, 0.9846], ["O", 0.9119, 0.5027, 0.2526], ["O", 0.0277, 0.1454, 0.0009], ["O", 0.1104, 0.4339, 0.6378], ["B", 0.5, 0.7048, 0.4915], ["O", 0.092, 0.6004, 0.5204], ["Si", 0.8278, 0.3117, 0.5156], ["O", 0.9768, 0.8663, 0.9193], ["O", 0.1558, 0.2307, 0.5009], ["O", 0.5096, 0.6717, 0.3866], ["O", 0.2883, 0.3799, 0.0491], ["O", 0.6226, 0.0027, 0.7986], ["Si", 0.3661, 0.1586, 0.3501], ["Si", 0.1621, 0.1039, 0.9711], ["O", 0.1525, 0.7669, 0.8464], ["O", 0.4551, 0.6773, 0.0037], ["O", 0.1762, 0.0308, 0.8639], ["O", 0.8855, 0.5435, 0.9257], ["O", 0.69, 0.8484, 0.6231], ["O", 0.9033, 0.1888, 0.1975], ["Si", 0.792, 0.4641, 0.3194], ["O", 0.1263, 0.5068, 0.1548], ["O", 0.5441, 0.6403, 0.1695], ["O", 0.7085, 0.1284, 0.2931], ["O", 0.1016, 0.0109, 0.5142], ["O", 0.8058, 0.7333, 0.9317], ["O", 0.3174, 0.0745, 0.4532], ["Si", 0.5574, 0.5864, 0.2933], ["Si", 0.5945, 0.9085, 0.5491], ["O", 0.3426, 0.6801, 0.1735], ["O", 0.254, 0.2307, 0.3036], ["Si", 0.4206, 0.3878, 0.404], ["O", 0.8922, 0.9322, 0.5434], ["O", 0.9657, 0.3709, 0.8022], ["O", 0.9939, 0.9363, 0.1637], ["O", 0.556, 0.202, 0.7034], ["B", 0.2711, 0.7747, 0.8233], ["Si", 0.4802, 0.9612, 0.2166], ["O", 0.0902, 0.4442, 0.9552], ["B", 0.8265, 0.6347, 0.8787], ["O", 0.475, 0.6296, 0.5799], ["O", 0.8515, 0.2196, 0.4199], ["O", 0.6935, 0.5632, 0.3042], ["O", 0.0651, 0.6294, 0.3184], ["O", 0.5133, 0.8162, 0.51], ["O", 0.7907, 0.6341, 0.7766], ["O", 0.4793, 0.9818, 0.0855], ["O", 0.0564, 0.8095, 0.443], ["O", 0.1959, 0.0211, 0.0757], ["Si", 0.9751, 0.405, 0.6711], ["Si", 0.1858, 0.3159, 0.3911], ["Si", 0.8272, 0.8433, 0.6326], ["Si", 0.2779, 0.0099, 0.766], ["O", 0.3486, 0.6866, 0.848], ["O", 0.9318, 0.3106, 0.5954], ["B", 0.936, 0.9556, 0.2621], ["Si", 0.4, 0.5163, 0.6009], ["O", 0.4566, 0.4201, 0.5205], ["B", 0.6606, 0.0171, 0.8979], ["O", 0.7576, 0.959, 0.9309], ["B", 0.433, 0.6357, 0.9079], ["O", 0.5201, 0.0038, 0.6184], ["O", 0.3095, 0.8726, 0.7652], ["O", 0.9018, 0.3339, 0.0157], ["B", 0.8518, 0.6196, 0.6769], ["Si", 0.8057, 0.2199, 0.2974], ["O", 0.3957, 0.0672, 0.7915], ["Si", 0.0468, 0.5082, 0.2707], ["O", 0.402, 0.8585, 0.2681], ["O", 0.3967, 0.4616, 0.7231], ["O", 0.7526, 0.3486, 0.2711], ["O", 0.1347, 0.8221, 0.0246], ["O", 0.5986, 0.0966, 0.961], ["O", 0.2803, 0.4091, 0.4086], ["O", 0.6608, 0.9719, 0.4433], ["Si", 0.9604, 0.4237, 0.9212], ["O", 0.8913, 0.5153, 0.6472], ["O", 0.4498, 0.2534, 0.3861], ["O", 0.086, 0.2969, 0.126], ["Si", 0.1182, 0.6885, 0.4156], ["Si", 0.1498, 0.409, 0.0684], ["B", 0.5014, 0.0874, 0.032], ["O", 0.8236, 0.9276, 0.2804], ["O", 0.6113, 0.936, 0.2453], ["O", 0.4417, 0.3257, 0.8888], ["Si", 0.9753, 0.2386, 0.0868], ["O", 0.4875, 0.4688, 0.3092], ["O", 0.8567, 0.8729, 0.7514], ["O", 0.2693, 0.5544, 0.5831], ["O", 0.2466, 0.209, 0.9442], ["Si", 0.0101, 0.939, 0.4621]]}, "run_times": ["r²SCAN and HSE06 on the channel's crystal in our DFT code (4 atoms): 11 s on 16 vCPUs (Intel Xeon).", "melt, quench and vibrations of the glass with PET-MAD, 6 runs (114 atoms): 1,410 to 1,624 s each on 4 vCPUs (Intel Xeon).", "r²SCAN relaxation of the glass in our DFT code, 6 runs (114 atoms): 111 to 487 s each on 16 vCPUs (AMD EPYC, Intel Xeon).", "levels of the glass in our DFT code, once with HSE06 and twice with dielectric-dependent PBE0, 6 runs (114 atoms): 190 to 343 s each on 16 vCPUs (AMD EPYC).", "melt and quench of the insulator on the channel with PET-MAD, 10 runs (308 atoms): 949 to 1,938 s each on 16 vCPUs (AMD EPYC, Intel Xeon).", "r²SCAN relaxation of the stack in our DFT code, 10 runs (398 atoms): 405 to 682 s each on 16 vCPUs (AMD EPYC, Intel Xeon)."]}